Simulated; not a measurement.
{"formula": "Li2Ta2Ir2GaAl", "space_group": "P-4m2", "property": "Mössbauer parameters", "of": {"nucleus": "193Ir"}, "method": {"name": "r²SCAN", "program": "dft", "known_error": "These runs use's own PAW data, which differ from the ground state's."}, "notes": ["Spin–orbit coupling is left out, which can move the gradients at and beside Ta and Ir. In our tests it moved some heavy elements' by next to nothing, and Bi's in Bi₂Se₃ by over half.", "Where the asymmetry is near 1, the signs and Vzz's axis say little.", "The remaining notes are on the crystal's structure and ground state.", "In an intermetallic compound, boride, carbide or silicide of a transition metal, the gap in r²SCAN can be too wide as well as too narrow."], "structure": {"cell": {"a": 4.329, "c": 6.124}, "sites": [["Li", "2g", 0, 0.5, 0.2472], ["Ta", "1a", 0, 0, 0], ["Ta", "1c", 0.5, 0.5, 0.5], ["Ir", "2g", 0, 0.5, 0.7474], ["Ga", "1b", 0.5, 0.5, 0], ["Al", "1d", 0, 0, 0.5]], "relaxed_in": "r²SCAN", "starting_structure": "a calculated one from the Open Quantum Materials Database"}, "values": {"sites": {"Ir": {"isomer_shift_mm_per_s": 1.4, "quadrupole_splitting_mm_per_s": -0.61, "Vzz_1e21_V_per_m2": -3.48, "asymmetry": 0.95, "Vzz_axis": "at right angles to c"}}}, "ground_state": {"method": "r²SCAN", "program": "dft", "energy_above_hull_meV_per_atom": 0, "magnetic_order": "none"}, "notes_on_the_results": {"notes": ["The parameters are for atoms at rest. Velocities are for the γ ray of 73 keV. The splitting has the sign of eQVzz, for the ground level's tabulated quadrupole moment Q of +751 mb (Stone, IAEA, INDC(NDS)-0833, 2021).", "By Löwdin's projections in the DFT code, Ir's d orbitals hold 7.95 electrons, and dxy + dx²−y² − (dxz + dyz)/2 − dz² is −0.01, with z along the axis of Vzz. These counts move charge from anions to cations, so they compare only between sites with like neighbours, and to about 0.03 electron. A positive imbalance makes Vzz more positive, but uneven p orbitals, which aren't counted, often outweigh it.", "The isomer shift is against Ir metal, from the density at the nucleus by a straight line that is fitted to the measured shifts of 7 sites. So few sites make the known error itself unsure, and five of them are complex ions, which we calculated in salts of our own choice."]}, "run_times": {"this_property": ["r²SCAN single point with electric field gradients (8 atoms, 360 k-points): 33 s on 4 vCPUs (Intel Xeon).", "r²SCAN single point (8 atoms, 360 k-points): 20 s on 4 vCPUs (Intel Xeon).", "Together these used 3.5 vCPU-minutes."]}}